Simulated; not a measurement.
{"formula": "Co3Mn3Ti2O16", "space_group": "Cm", "property": "magnetic ground state among collinear orders", "method": {"name": "r²SCAN+U (U = 2.3 eV on Co, 1.7 eV on Mn and 1.4 eV on Ti)", "program": "dft", "known_error": "On oxides and halides with a U in our tests, it told rightly whether a magnet has a net moment or is an antiferromagnet in 158 of 184, missed measured ordered moments by 0.3 μB on average, and gave an order to 10 of 11 that really have none. Its competing phases and elements may have used any of our builds. Put on one zero, their energies agreed within 0.13 meV per atom in nine of ten, but about one magnetic run in fifty ended in another state."}, "notes": ["The moments are spins alone, and a site's is that within a sphere whose radius is about 0.4 of its atom's shortest bond.", "A label such as Co1 counts that element's sites, in the structure's order.", "In our tests on oxides, the gap in r²SCAN with a U missed measured ones by 0.5 eV on average, and was about as often too wide as too narrow."], "caution": "Some of these results are doubtful; see the notes after them.", "structure": {"cell": {"a": 9.737, "b": 5.632, "c": 8.908, "beta": 90.79}, "sites": [["Co", "2a", 0, 0, 0], ["Co", "4b", 0.0842, 0.2517, 0.499], ["Mn", "2a", 0.3361, 0, 0.4967], ["Mn", "4b", 0.2511, 0.2524, 0.9963], ["Ti", "2a", 0.5013, 0, 0.2182], ["Ti", "2a", 0.8363, 0, 0.7162], ["O", "2a", 0.0059, 0, 0.6052], ["O", "2a", 0.1674, 0, 0.3921], ["O", "2a", 0.1669, 0, 0.892], ["O", "2a", 0.3343, 0, 0.111], ["O", "2a", 0.5015, 0, 0.6077], ["O", "2a", 0.6493, 0, 0.3834], ["O", "2a", 0.686, 0, 0.8735], ["O", "2a", 0.8338, 0, 0.1075], ["O", "4b", 0.085, 0.2448, 0.1083], ["O", "4b", 0.2496, 0.2476, 0.609], ["O", "4b", 0.4103, 0.2798, 0.8782], ["O", "4b", 0.4293, 0.2237, 0.3771]], "relaxed_in": "r²SCAN+U (U = 2.3 eV on Co, 1.7 eV on Mn and 1.4 eV on Ti)", "starting_structure": "a calculated one from the Materials Project"}, "values": {"magnetic_order": "antiferromagnetic", "kind_of_order_is_decided_in_this_method": true, "net_moment_μB_per_formula_unit": 0.0, "site_moments_μB": {"Co1": [0.96, -0.96], "Co2": [0.97, -0.97], "Mn1": [2.6, -2.6], "Mn2": [2.61, -2.61], "O1": [0.06, -0.06], "O2": [0.1, -0.1], "O3": [0.03, -0.03], "O5": [0.15, -0.15], "O7": [0.05, -0.05], "O8": [0.09, -0.09], "O9": [0.04, -0.04], "O10": [0.04, -0.04], "O11": [0.05, -0.05]}, "list_of_orders": [{"order": "spins opposed in all of the Co2–Mn1 pairs at 2.79 Å, none of the Co1–Mn2 pairs at 2.79 Å, all at 2.83 Å, none of the Co2–Mn1 pairs at 2.83 Å, none of the Co2–Mn2 pairs at 4.70 Å and all of the Co1–Co2 pairs at 4.73 Å", "energy_meV_per_magnetic_atom": -1.3}, {"order": "the ground state's order (spins opposed in none of the Co2–Mn1 pairs at 2.79 Å, none of the Co1–Mn2 pairs at 2.79 Å, all at 2.83 Å, all of the Co2–Mn1 pairs at 2.83 Å, all of the Co2–Mn2 pairs at 4.70 Å and none of the Co1–Co2 pairs at 4.73 Å)", "energy_meV_per_magnetic_atom": -1.2}, {"order": "spins opposed in all of the Co2–Mn1 pairs at 2.79 Å, none of the Co1–Mn2 pairs at 2.79 Å, all at 2.83 Å, none of the Co2–Mn1 pairs at 2.83 Å, all of the Co2–Mn2 pairs at 4.70 Å and all of the Co1–Co2 pairs at 4.73 Å", "energy_meV_per_magnetic_atom": -1.1}, {"order": "parallel spins", "energy_meV_per_magnetic_atom": 0}]}, "ground_state": {"method": "r²SCAN+U", "program": "dft", "energy_above_hull_meV_per_atom": 117}, "notes_on_the_results": {"notes": ["By their coarse meshes of k-points, the list's energies can be several meV off.", "Spins are parallel out to 2.80 Å, and opposed in all of the Co1–Mn2 pairs at 2.83 Å and in all of the Co2–Mn1 pairs at 2.83 Å.", "This is the lowest state found from 53 collinear starts. The list's distances and energies, per Co or Mn atom, are from rougher runs with fewer k-points, on the structure relaxed from parallel spins. With the two compared states relaxed and with the full k-points, this state lies 1.5 meV per Co or Mn atom below parallel spins. The order that is lowest in the list ends 0.1 meV per Co or Mn atom above this one. The list leaves out further states, from −0.9 up.", "The electrons with a U may settle in several states, and this is the lowest that a search found in this cell. A run that starts from free atoms' orbitals, with high parallel spins, ends instead in a metal. That lies 120 meV per atom above the lowest state that a search of the orbitals finds, with both on a starting guess that a learned potential had relaxed and DFT hadn't."]}}